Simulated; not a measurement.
{"formula": "La2Co", "space_group": "R-3m", "property": "optical response and colour of a metal", "method": {"name": "r²SCAN", "program": "dft", "known_error": "In our tests on 21 metals, its reflectance near 633 nm missed the measured one by 4 percentage points in the median, but by 19 to 28 in copper, TiN and AuAl₂, and in an earlier test by 38 in VN."}, "notes": ["The spectrum is that of independent particles, without local fields or spin–orbit coupling. The free electrons' damping isn't calculated, but taken as 0.1 eV. The transitions between bands are smeared by 0.1 eV, and their lifetimes, which would smooth peaks and dips, are left out.", "A reflectance is a flat surface's at normal incidence, and the colour is that of its mirror reflection in daylight. They and ε are means over polarisations. The film is free-standing and has that mean ε, and the sunlight is AM1.5G. The sphere is far smaller than the wavelength, and a value for a range is a mean over photon energy. The dip is the lowest clear local minimum from 390 to 750 nm, and its place is only rough.", "r²SCAN misplaces the f levels of La, so the transitions from or to them are unreliable.", "The lowest plasmon is taken as the first energy at which ε₁ rises through zero with an ε₂ under 2, or under 5 if that zero is sharp. The strongest peak of energy loss can lie far higher. Over 8 eV ε₁ often grazes zero, so the plasmon can be many eV wide, and another zero could have counted. Its energy hasn't been tested against measurement.", "The remaining notes are on the crystal's structure and ground state.", "r²SCAN puts the magnetic metals Cr, Fe and Co too low in energy beside many of their compounds, so one that has been made can seem unstable, most of all where that element is among its competing phases."], "structure": {"cell": {"a": 4.109, "c": 18.12}, "sites": [["La", "6c", 0, 0, 0.2543], ["Co", "3a", 0, 0, 0]], "relaxed_in": "r²SCAN", "starting_structure": "a calculated one from the Alexandria database"}, "values": {"unscreened_plasma_energy_of_free_electrons_eV": 4.28, "least_unscreened_plasma_energy_over_polarisations_eV": 3.52, "polarisation_of_plasmon_and_onset": "across c", "lowest_plasmon_eV": 10.07, "interband_onset_eV": null, "reflectance_percent": {"450 nm": 56, "550 nm": 57, "633 nm": 55, "650 nm": 55}, "permittivity_at_633_nm": {"ε1": 2.9, "ε2": 22}, "dip_in_reflectance": {"wavelength_nm": 700, "reflectance_percent": 54}, "interband_ε2": {"0.5 eV": 47, "0.75 eV": 33, "1 eV": 26, "1.25 eV": 26, "1.5 eV": 21, "2 eV": 22, "3 eV": 15, "5 eV": 3.4}, "colour_CIELAB": {"L*": 80, "a*": -2, "b*": 0, "C*": 2}, "sunlight_absorbed_by_an_opaque_piece_percent": 41, "daylight_through_a_10_nm_film_percent": 20, "width_of_hyperbolic_range_eV": 0.0, "absorption_of_a_small_sphere_in_water_um2_per_um3": {"400 to 700 nm": 14, "700 to 1350 nm": 5.6}, "mean_interband_ε2_from_800_to_2500_nm": 30}, "ground_state": {"method": "r²SCAN", "program": "dft", "energy_above_hull_meV_per_atom": 95, "magnetic_order": "none"}, "notes_on_the_results": {"notes": ["The free electrons' plasma energy is 4.28 eV (4.6 across c and 3.5 along c). The plasmon is given for light polarised across c, where the crystal conducts best. With the transitions between bands, the lowest plasmon lies at 10.07 eV, where that polarisation's ε₁ rises through zero and ε₂, with the free electrons' part, is 0.76.", "Up to 8 eV, the mean ε₂ of the transitions between bands has a local peak of 4.4 at 5.7 eV. For light polarised across c, the ε₂ of the transitions between bands is already over 1 at 0.3 eV, the lowest energy that is looked at, so no onset is given. A clear window, in which it stays under 1 just above the plasmon, is looked for only where the plasmon lies under 5 eV.", "At 633 nm, by axis, ε is −2.2 + 18i across c and 13 + 29i along c.", "The absorption of a small sphere of it in water has no strong, clear peak between 0.5 and 5 eV, but rises to 155 μm² per μm³ by 5 eV. The sphere's plasmon needs ε₁ near −3.5 and a small ε₂.", "From 0.84 eV to 2.17 eV, ε₁ is negative for one polarisation and positive for another. But to count as hyperbolic it has to be larger in size than ε₂ in both, and no such range is 0.05 eV wide. Within that stretch it comes nearest at 1.40 eV, where ε is −9.4 + 25i across c and 9.8 + 21i along c.", "The remaining notes are on the crystal's structure and ground state.", "Another structure of this formula, one from Alexandria in space group Pnma, lies 65 meV per atom below the crystal."]}, "run_times": {"this_property": ["r²SCAN single point with independent-particle optics (3 atoms, 864 k-points, 74 bands, k·p interpolation between the k-points): 61 s on 4 vCPUs (Intel Xeon)."]}}